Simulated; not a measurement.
{"formula": "Sr2CuGa3Sn4", "space_group": "P-4m2", "property": "Mössbauer parameters", "of": {"nucleus": "119Sn"}, "method": {"name": "r²SCAN", "program": "dft", "known_error": "In our tests its isomer shifts missed 27 measured ones by 0.12 mm/s on average, and its splittings were typically a quarter off, and too large for tin(II)."}, "notes": ["The parameters are for atoms at rest. Velocities are for the γ ray of 23.87 keV. The splitting has the sign of eQVzz, for the excited level's tabulated quadrupole moment Q of −132 mb (Stone, IAEA, INDC(NDS)-0833, 2021). A site's number counts its element's sites in the structure's order.", "The isomer shift is against CaSnO₃ or SnO₂, from the density at the nucleus by a straight line that is fitted to the measured shifts of 27 sites. How well it ranks similar crystals hasn't been tested.", "Spin–orbit coupling is left out, which can move the gradients at and beside Sn. In our tests it moved some heavy elements' by next to nothing, and Bi's in Bi₂Se₃ by over half.", "The remaining notes are on the crystal's structure and ground state.", "r²SCAN puts grey tin, the reference for Sn, about 0.1 eV per atom too far below white tin, the metal (against the real difference in Mehl et al., arXiv:2010.07168). So a metal's formation energy can be about 0.1 eV too high for each Sn atom, as our fit to measured intermetallics also finds, with a wide scatter. That changes its energy above the hull only where elemental Sn is a competing phase."], "structure": {"cell": {"a": 4.866, "c": 10.658}, "sites": [["Sr", "2g", 0, 0.5, 0.2311], ["Cu", "1a", 0, 0, 0], ["Ga", "1b", 0.5, 0.5, 0], ["Ga", "2g", 0, 0.5, 0.6305], ["Sn", "1c", 0.5, 0.5, 0.5], ["Sn", "1d", 0, 0, 0.5], ["Sn", "2g", 0, 0.5, 0.8796]], "relaxed_in": "r²SCAN", "starting_structure": "a calculated one from the Alexandria database"}, "values": {"sites": {"Sn1": {"isomer_shift_mm_per_s": 2.41, "quadrupole_splitting_mm_per_s": 1.08, "Vzz_1e21_V_per_m2": -13.1, "asymmetry": 0, "Vzz_axis": "along c"}, "Sn2": {"isomer_shift_mm_per_s": 2.41, "quadrupole_splitting_mm_per_s": 1.2, "Vzz_1e21_V_per_m2": -14.4, "asymmetry": 0, "Vzz_axis": "along c"}, "Sn3": {"isomer_shift_mm_per_s": 1.84, "quadrupole_splitting_mm_per_s": 0.87, "Vzz_1e21_V_per_m2": -9.89, "asymmetry": 0.62, "Vzz_axis": "at right angles to c"}}, "mean_isomer_shift_mm_per_s": 2.13}, "ground_state": {"method": "r²SCAN", "program": "dft", "energy_above_hull_meV_per_atom": 98, "magnetic_order": "none"}, "notes_on_the_results": {"notes": ["By Löwdin's projections, Sn1's valence shell holds 1.39 s and 2.49 p electrons, of which the p orbital along the axis of Vzz holds 0.97 electrons, and the two across it 0.76 each on average; Sn2's valence shell holds 1.39 s and 2.50 p electrons, of which the p orbital along the axis of Vzz holds 0.98 electrons, and the two across it 0.76 each on average; Sn3's valence shell holds 1.27 s and 2.93 p electrons, of which the p orbital along the axis of Vzz holds 1.16 electrons, and the two across it 0.88 each on average. These counts move charge from anions to cations, so they compare only between sites with like neighbours, and to about 0.03 electron. In our tests such counts followed large changes of a gradient, but not always those of about 10%. In a few test crystals an s electron was worth about +3.6 mm/s of shift, and a p electron −0.4."]}, "run_times": {"this_property": ["r²SCAN single point with electric field gradients (10 atoms, 1,568 k-points): 44 s on 16 vCPUs (Intel Xeon).", "r²SCAN single point with electric field gradients (10 atoms, 726 k-points): 1.7 min on 4 vCPUs (Intel Xeon).", "r²SCAN single point (10 atoms, 384 k-points): 82 s on 4 vCPUs (Intel Xeon).", "Together these used 24 vCPU-minutes."]}}